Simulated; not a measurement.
{"formula": "CsFePO4·6H2O", "space_group": "P1", "property": "Bader charges", "method": {"name": "r²SCAN+U (U = 2.5 eV on Fe), with Bader's analysis of the density", "program": "our DFT code", "known_error": "In our tests on over 100 crystals, our DFT code's and VASP's mean charges of an element differed by 0.01 e in the median, and by about 0.3 e at most, in perchlorates, where our DFT code's match a calculation with all the electrons."}, "notes": ["Sites are numbered by element in the order of the structure's list, and are given only where an element's atoms differ by 0.05 e or more.", "A Bader charge is not an oxidation state: in a salt it's usually smaller, and in an alloy it also counts how the atoms share the space.", "Our own script averages the atoms' charges, and gives any maximum of the density on a bond between two like atoms of a non-metal or metalloid to those atoms.", "The remaining notes are on the crystal's structure and ground state.", "In our tests on oxides, the gap in r²SCAN with a U missed measured ones by 0.5 eV on average, and was about as often too wide as too narrow.", "r²SCAN+U can choose the wrong magnetic order, or give one to a crystal that really has none."], "caution": "The crystal's structure or ground state is in some doubt; see the notes after the results.", "values": {"mean_charges_e": {"Cs": 0.91, "Fe": 1.56, "H": 0.65, "P": 3.86, "O": -1.41}, "charges_of_unlike_sites_e": {"O1": -1.33, "O2": -1.54, "O3": -1.54, "O4": -1.32, "O5": -1.32, "O6": -1.32, "O7": -1.31, "O8": -1.54, "O9": -1.54, "O10": -1.33}, "mean_basin_volumes_Å3": {"Cs": 39.5, "Fe": 9.8, "H": 1.6, "P": 2.9, "O": 17.4}}, "structure": {"cell": {"a": 7.031, "b": 7.032, "c": 7.015, "alpha": 90.45, "beta": 61.25, "gamma": 61.09}, "sites": [["Cs", "1a", 0.0045, 0.0087, -0.0123], ["Fe", "1a", 0.5031, 0.7619, 0.2331], ["H", "1a", 0.0217, 0.5165, 0.874], ["H", "1a", 0.0185, 0.5146, 0.1093], ["H", "1a", 0.3767, 0.1271, 0.5284], ["H", "1a", 0.3734, 0.5143, 0.0864], ["H", "1a", 0.3923, 0.1545, 0.0999], ["H", "1a", 0.4116, 0.4675, 0.4787], ["H", "1a", 0.6022, 0.898, 0.5313], ["H", "1a", 0.605, 0.508, 0.8518], ["H", "1a", 0.6228, 0.9228, 0.8719], ["H", "1a", 0.6428, 0.4681, 0.4743], ["H", "1a", 0.9823, 0.8964, 0.4921], ["H", "1a", 0.9851, 0.1284, 0.4911], ["P", "1a", 0.0027, 0.5051, 0.5008], ["O", "1a", 0.0893, 0.9602, 0.4198], ["O", "1a", 0.174, 0.4253, 0.236], ["O", "1a", 0.1795, 0.4169, 0.5935], ["O", "1a", 0.4623, 0.9604, 0.5015], ["O", "1a", 0.463, 0.592, 0.0169], ["O", "1a", 0.5291, 0.988, 0.039], ["O", "1a", 0.5565, 0.4891, 0.3919], ["O", "1a", 0.8267, 0.7696, 0.5908], ["O", "1a", 0.8302, 0.4086, 0.5814], ["O", "1a", 0.9142, 0.5884, 0.0428]], "relaxed_in": "r²SCAN+U (U = 2.5 eV on Fe)", "starting_structure": "a calculated one from the Alexandria database"}, "ground_state": {"method": "r²SCAN+U", "program": "our DFT code", "energy_above_hull_meV_per_atom": 0, "magnetic_order": "ferromagnetic", "kind_of_order_is_decided_in_this_method": false}, "notes_on_the_results": {"notes": ["The basins leave out 3% of the cell, where the density is under 0.001 electrons per bohr³.", "The remaining notes are on the crystal's structure and ground state.", "The lowest calculated mixture of competing phases rests on the fitted energy of Fe, with which that metal's compounds are usually off by 0.1 eV for each of its atoms, and seldom by over 0.3. Alloys and other metal-rich compounds of Fe are left out in r²SCAN+U, and one of them might lower the mixture.", "The magnetic order is undecided, since the lowest states are too close to rank with confidence. The spins lie 7.0 Å or more apart and hardly couple, so they would be paramagnetic at all but the lowest temperatures."]}, "run_times": {"this_property": ["Our DFT code, r²SCAN+U single point with Bader charges (25 atoms, 180 k-points, spin-polarised): 1.7 min on 16 vCPUs (Intel Xeon)."]}}